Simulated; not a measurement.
{"formula": "C9H8N4", "space_group": "P4_2/n", "property": "relaxed structure and formation energy", "method": {"name": "r²SCAN+rVV10", "program": "dft", "known_error": "On molecular and organic crystals with hydrogen in our tests, none with a Hubbard U, it put 14 formation energies 0.1 eV per atom below their measured enthalpies, and made volumes 5% too small, on average. Its competing phases and elements may have used any of our builds. Put on one zero, their energies agreed within 0.13 meV per atom in nine of ten, but about one magnetic run in fifty ended in another state."}, "notes": ["A learned potential took the relaxation's first steps, and DFT finished it. No distortion of lower symmetry was looked for, except any that an order of spins or orbitals brings, so the crystal may be unstable against one.", "The hull is built from a list of measured and predicted phases of these elements, in the same method. Most of those were relaxed by a learned potential and then loosely by DFT, which in a few left the potential's cell as it was.", "The formation energy leaves out zero-point energy, which matters with so much hydrogen.", "The cohesive energy is relative to free atoms, and not to free molecules.", "An organic compound can lie far above the hull and still keep, since its bonds change only over high barriers.", "The groups are judged by their atoms' distances, and leave out bonds to metals.", "A label such as C1 counts that element's sites, in the structure's order.", "The formation energy is relative to graphite, H₂ molecules and N₂ molecules.", "Our list of phases has no other structure of this formula, so none was compared.", "In a crystal of molecules, the gap in r²SCAN+rVV10 was typically 35 to 45% narrower than by G₀W₀ in our tests."], "structure": {"origin_choice": 2, "cell": {"a": 8.236, "c": 6.561}, "sites": [["C", "2a", 0.25, 0.25, 0.25], ["C", "8g", 0.0343, 0.6973, 0.1255], ["C", "8g", 0.1356, 0.3532, 0.3822], ["H", "8g", 0.0556, 0.2752, 0.4722], ["H", "8g", 0.0609, 0.4311, 0.2855], ["N", "8g", 0.0457, 0.2243, 0.9831]], "relaxed_in": "r²SCAN+rVV10", "before_relaxation": {"source": "a measured one from the Crystallography Open Database", "space_group": "P4_2/n", "origin_choice": 2, "cell": {"a": 8.358, "c": 6.7}, "sites": [["C", "2a", 0.25, 0.25, 0.25], ["C", "8g", 0.03, 0.6964, 0.1203], ["C", "8g", 0.1382, 0.3534, 0.3792], ["H", "8g", 0.0661, 0.2831, 0.457], ["H", "8g", 0.0713, 0.4215, 0.2917], ["N", "8g", 0.0472, 0.2279, 0.9869]]}}, "values": {"formation_energy_eV_per_atom": 0.29, "energy_above_hull_meV_per_atom": 484, "cohesive_energy_eV_per_atom": 4.82, "band_gap_eV": 6.15, "gap_is_direct": false, "least_direct_gap_eV": 6.16, "density_g_per_cm3": 1.29, "volume_Å3_per_atom": 10.6, "magnetic_order": "none", "covalent_groups_of_non_metals_per_formula_unit": {"C9H8N4": 1}, "dimensions_of_bonding": 0, "is_polar": false, "nearest_neighbours_Å": {"C–H": 1.09, "C–N": 1.17, "C–C": 1.54}, "neighbours": {"C1": "4 C at 1.54 Å", "C2": "1 N at 1.17 Å", "C3": "2 H at 1.09 Å (109° apart), 1 N at 1.42 Å and 1 C at 1.54 Å (N–C–C 111°)", "H1": "1 C at 1.09 Å", "H2": "1 C at 1.09 Å", "N": "2 C at 1.17 and 1.42 Å (177° apart)"}, "lowest_mixture_of_other_formulas": [{"formula": "NH3", "space_group": "P2_13", "share_of_atoms": 0.381, "formation_energy_eV_per_atom": -0.365, "structure_is_from": "the Materials Project"}, {"formula": "C", "share_of_atoms": 0.381}, {"formula": "C3H6N6", "space_group": "P2_1/c", "share_of_atoms": 0.238, "formation_energy_eV_per_atom": -0.23}], "energy_above_that_mixture_meV_per_atom": 484}, "measured": ["Measured at 130 K: a = 8.358 Å and c = 6.700 Å (Butera et al., Chemical communications (Cambridge, England), 2020; COD 7127006). The relaxed volume is 4.9% smaller. In the measured cell, the relaxed fractional coordinates put every atom but H within 0.06 Å of its measured place, and every H within 0.15 Å. A measured place of H is often rough, above all where it was found with X-rays, which hardly see H and put it too near the atom that it is bonded to.", "Measured: volume 11.15 Å³/atom (130 K, diffraction)."], "notes_on_the_results": {"notes": ["The strongest bonds, judged by their lengths, form separate C₉H₈N₄ groups, and the shortest contact between those is C–H at 2.44 Å. Between atoms other than H it is C–C at 3.40 Å.", "No moments survive from a start with parallel spins.", "The band gap is indirect, from a point near k = (0.17, 0.25, 0) to Γ. At their nearest, the two edges' k-points lie 0.23 Å⁻¹ apart. The least direct gap lies at Γ. Here k is in the reciprocal axes of the conventional cell."]}, "run_times": {"relaxation_and_ground_state": ["The learned potential PET-MAD, first guess at the structure, which DFT may not use (42 atoms): 20 s on 4 vCPUs (Intel Xeon).", "r²SCAN+rVV10 single point (42 atoms, 24 k-points, spin-polarised): 7 s on 16 vCPUs (AMD EPYC).", "r²SCAN+rVV10 relaxation, 2 runs (42 atoms): 10 s (96 k-points, 2 steps) and 16 s (24 k-points, 10 steps) on 16 vCPUs (AMD EPYC).", "r²SCAN+rVV10 single point with band energies, 2 runs (42 atoms, 24 k-points): 5 s (bands at 27 k-points) and 6 s (bands at 20 k-points) on 16 vCPUs (AMD EPYC).", "Together these used 13 vCPU-minutes."]}}